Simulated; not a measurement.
{"formula": "CsAlH", "space_group": "R-3m", "property": "spin–orbit splittings at the band edges", "method": {"name": "r²SCAN with spin–orbit coupling", "program": "dft", "known_error": "In our tests on 11 semiconductors with no atom heavier than tellurium, r²SCAN's split-off energies were typically 5% under the measured ones (in Carrier and Wei, arXiv:cond-mat/0403409), while its gaps are usually too narrow, and its spin splittings have had only one test against measurement (Sakano et al., arXiv:1205.3005)."}, "notes": ["The bands, and so the gap, were made self-consistent with spin–orbit coupling, with no atom moved.", "The crystal has an inversion, which with time reversal keeps every level twofold, so no band's spins are split.", "Coordinates of k are in the reciprocal axes of the conventional cell."], "caution": "The crystal's structure or ground state is in some doubt; see the notes after the results.", "values": {"r²SCAN_gap_without_the_coupling_eV": 0.18, "r²SCAN_gap_with_the_coupling_eV": 0.17, "valence_top_at": "Γ", "conduction_bottom_at": "zone-boundary point k = (0, 0, 1.5)", "valence_spin_splitting_meV": 0, "valence_spin_splitting_coefficient_α_eV_Å": 0, "conduction_spin_splitting_meV": 0, "conduction_spin_splitting_coefficient_α_eV_Å": 0}, "structure": {"cell": {"a": 4.938, "c": 22.882}, "sites": [["Cs", "6c", 0, 0, 0.1044], ["Al", "6c", 0, 0, 0.324], ["H", "6c", 0, 0, 0.2492]], "relaxed_in": "r²SCAN+rVV10", "starting_structure": "a guess, made by putting other elements into a known structure and scaling its cell"}, "ground_state": {"method": "r²SCAN+rVV10", "program": "dft", "energy_above_hull_meV_per_atom": 62, "magnetic_order": "none"}, "notes_on_the_results": {"notes": ["Without the coupling, neither edge is a threefold level that lies clear of the other bands, so no split-off energy is given.", "The remaining notes are on the crystal's structure and ground state.", "In r²SCAN+rVV10, a gap as narrow as this crystal's is often half the real one, or less."]}, "run_times": {"this_property": ["r²SCAN single point, 2 runs (6 atoms): 4 s (64 k-points) and 5 s (256 k-points) on 4 vCPUs (Intel Xeon).", "r²SCAN single point with band energies, 2 runs (6 atoms, 196 k-points): 8 s (bands at 6 k-points) and 9 s (bands at 98 k-points) on 4 vCPUs (Intel Xeon).", "r²SCAN+SOC single point with band energies (6 atoms, 108 k-points, with a search for the band edges over many further k-points): 6 s on 16 vCPUs (Intel Xeon).", "Together these used 3.3 vCPU-minutes."]}}